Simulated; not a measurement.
{"formula": "NaSrFe4As4", "space_group": "Cmmm", "property": "magnetic ground state among collinear orders", "method": {"name": "r²SCAN", "program": "dft", "known_error": "On metals of V to Ni other than oxides and halides in our tests, it told rightly whether a magnet has a net moment or is an antiferromagnet in 82 of 96, made strong magnets' net moments 14% too large on average, and gave moments to 13 of 22 that have no magnetic order. Its competing phases and elements may have used any of our builds. Put on one zero, their energies agreed within 0.13 meV per atom in nine of ten, but about one magnetic run in fifty ended in another state."}, "notes": ["The moments are spins alone, and a site's is that within a sphere whose radius is about 0.4 of its atom's shortest bond.", "r²SCAN puts the magnetic metals Cr, Fe and Co too low in energy beside many of their compounds, so one that has been made can seem unstable, most of all where that element is among its competing phases.", "Plain r²SCAN's moments in the antiferromagnetic metals that we tested were about right where the measured ones are large, but 1 to 2 μB too high where those are about 2 μB or less. Plain r²SCAN also gives moments, small or large, to many metals that have no magnetic order.", "In square sheets of Fe in tetrahedra, r²SCAN gives moments that are too large, and often a gap. Real crystals with such sheets are mostly metals, with smaller moments or, as in FeSe and LiFeAs, no magnetic order."], "caution": "Some of these results are doubtful; see the notes after them.", "structure": {"cell": {"a": 5.646, "b": 13.01, "c": 5.346}, "sites": [["Na", "2a", 0, 0, 0], ["Sr", "2c", 0.5, 0, 0.5], ["Fe", "8m", 0.25, 0.25, 0.2627], ["As", "4i", 0, 0.3575, 0], ["As", "4j", 0, 0.1339, 0.5]], "relaxed_in": "r²SCAN", "starting_structure": "a calculated one, made by putting other elements into a structure from the Materials Project or the Crystallography Open Database and relaxing it with the learned potential PET-OMat"}, "values": {"magnetic_order": "antiferromagnetic", "kind_of_order_is_decided_in_this_method": true, "net_moment_μB_per_formula_unit": 0.0, "site_moments_μB": {"Fe": [2.87, -2.87]}, "list_of_orders": [{"order": "the ground state's order (spins opposed in none of the Fe–Fe pairs at 2.54 Å, all at 2.82 Å and all at 6.50 Å)", "energy_meV_per_magnetic_atom": -262}, {"order": "spins opposed in none of the Fe–Fe pairs at 2.54 Å, all at 2.82 Å and none at 6.50 Å", "energy_meV_per_magnetic_atom": -252}, {"order": "spins opposed in none of the Fe–Fe pairs at 2.54 Å, 2/3 at 2.82 Å and all at 6.50 Å", "energy_meV_per_magnetic_atom": -230}, {"order": "spins opposed in all of the Fe–Fe pairs at 2.54 Å, 1/3 at 2.82 Å and none at 6.50 Å", "energy_meV_per_magnetic_atom": -171}, {"order": "parallel spins", "energy_meV_per_magnetic_atom": 0}]}, "ground_state": {"method": "r²SCAN", "program": "dft", "energy_above_hull_meV_per_atom": 1}, "notes_on_the_results": {"notes": ["By their coarse meshes of k-points, the list's energies can be several meV off.", "Spins are parallel out to 2.54 Å, and opposed in all of the Fe–Fe pairs at 2.82 Å and in all at 3.80 Å.", "This is the lowest state found from 25 collinear starts. The list's distances and energies, per Fe, are from rougher runs with fewer k-points, on one structure close to the final one. With the two compared states relaxed and with the full k-points, this state lies 218 meV per Fe below parallel spins. The list leaves out further states, from −92 up."]}}